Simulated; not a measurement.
{"formula": "Mn4CoPt15", "space_group": "P4/mmm", "property": "orbital make-up of the electronic states", "method": {"name": "r²SCAN, with Löwdin's projections of the states", "program": "our DFT code", "known_error": "In our tests on 61 crystals, our DFT code and VASP agreed within 0.05 eV on a centre and 1 point on a share nine times in ten, but another choice of orbitals often changes a share by 10 to 60% of itself, and typically moves a centre by 0.1 eV, or by 0.3 for an early metal's d and 0.7 for a metal's p."}, "notes": ["Our DFT code projects the states on free atoms' orbitals, made orthogonal by Löwdin's method, and our own script averages over energy, so counts and shares are approximate.", "A shell's centre is the mean energy of the middle 80% of its filled states, over all its element's atoms, and its marks are the means around their 10% and 90% points. Its count includes its share of the bonds, so a formally empty shell has one too.", "Energies are from the Fermi level, and states are counted down to −12 eV. A shell may have gaps between its marks, so its centre is a mean and needn't be a level. Weight in a distant band can pull a mark far out, and the centre too.", "Densities of states are of both spins, and are converged to about 5%, except beside narrow peaks and in dips. Those at the Fermi level are averaged over about 0.1 eV, so beside a steep edge they take in its tail.", "The rest of the states lies in shells that aren't named, such as most elements' outer s, or in no orbital, as between the atoms. Most metals' empty p shells aren't projected on, so their neighbours' counts and shares take in part of that weight.", "These states are calculated without spin–orbit coupling, which would split Pt 5d.", "The remaining notes are on the crystal's structure and ground state.", "r²SCAN puts the magnetic metals Cr, Fe and Co too low in energy beside many of their compounds, so one that has been made can seem unstable, most of all where that element is among its competing phases.", "r²SCAN can give a metal moments that are too large, or that the real one lacks, and can choose the wrong order."], "structure": {"cell": {"a": 3.897, "c": 19.562}, "sites": [["Mn", "2g", 0, 0, 0.1997], ["Mn", "2g", 0, 0, 0.3997], ["Co", "1a", 0, 0, 0], ["Pt", "1c", 0.5, 0.5, 0], ["Pt", "2e", 0, 0.5, 0.5], ["Pt", "2h", 0.5, 0.5, 0.1988], ["Pt", "2h", 0.5, 0.5, 0.3996], ["Pt", "4i", 0, 0.5, 0.0981], ["Pt", "4i", 0, 0.5, 0.2994]], "relaxed_in": "r²SCAN", "starting_structure": "a guess, made by putting other elements into another crystal's structure, and relaxing or resizing it with learned potentials"}, "values": {"filled_shells": {"Mn 3d": {"electrons_per_atom": 5.5, "centre_eV": -2.87, "lower_mark_eV": -5.3, "upper_mark_eV": -0.9}, "Co 3d": {"electrons_per_atom": 7.5, "centre_eV": -3.01, "lower_mark_eV": -5.3, "upper_mark_eV": -0.7}, "Pt 5d": {"electrons_per_atom": 9.0, "centre_eV": -3.5, "lower_mark_eV": -6.0, "upper_mark_eV": -1.0}}, "states_at_the_fermi_level_per_eV_per_atom": 0.76, "mean_states_per_eV_per_atom_in_ranges_from_the_fermi_level": {"−1.5 to 0 eV": 1.08, "−0.3 to 0 eV": 0.7, "0 to 0.3 eV": 0.67, "0 to 1.5 eV": 0.43}, "shares_at_the_fermi_level_percent": {"Pt 5d": 79, "Mn 3d": 5, "Co 3d": 4, "the rest": 12}, "states_at_the_fermi_level_per_eV_per_atom_of_its_element": {"Mn 3d": 0.2, "Co 3d": 0.62, "Pt 5d": 0.8}}, "ground_state": {"method": "r²SCAN", "program": "our DFT code", "energy_above_hull_meV_per_atom": 2, "magnetic_order": "ferromagnetic"}, "notes_on_the_results": {"notes": ["Within 1.5 eV of the Fermi level the density of states, per eV and atom and averaged over about 0.1 eV, is highest (1.51) at −0.85 eV. Within 1.5 eV of the Fermi level it is lowest (0.12) at +1.40 eV."]}, "run_times": {"this_property": ["Our DFT code, r²SCAN single point with density of states (20 atoms, 243 k-points, 1,156-point k-mesh for the density of states, spin-polarised): 2.8 min on 16 vCPUs (Intel Xeon)."]}}